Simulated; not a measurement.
{"material": "amorphous SiO₂/largely crystalline HfO₂ with an oxide layer of 75% Li and 25% Mo", "family": "dipole layers between amorphous silica and largely crystalline hafnia", "design": {"dopant": "Mo", "codopant": "Li", "share": 75}, "added_cations_1e14_per_cm2": {"Li": 5.44, "Mo": 1.81}, "method": "Learned potentials made this structure. NEP89 quenched the two films, and PET-MAD relaxed them, and then, with every mass set to 25 u, melted the middle of the stack at 5000 K, held it at 3200 K for 4.5 ps, cooled it to 1400 K in 9 ps and then to 100 K, and relaxed it. r²SCAN at 500 eV (PAW, Γ point, dipole correction) then relaxed it for up to 12 steps, towards 0.12 eV/Å. Atoms tagged 0 stayed where the potentials put them, and those tagged 2 moved as one body. The undoped stacks' and crystalline oxides' values were calculated beforehand in the DFT code, with the same PAW files. A threshold shift is the vacuum step of a blank, which is the same stack with a layer of HfO₂, less this stack's.", "check_against_measurements": "This method missed its check: for six elements, differences between mean shifts were 0.32 V off, where 0.25 was allowed and predicting no change gives 0.44. That supports a large change's direction, and not its size. The other quantities are unchecked. No measured shift was compared for Li. No measured shift was compared for Mo.", "limits": "There is no silicon channel, gate metal or fixed charge, and the layer was put at the interface by hand. The potentials have no explicit long-range electrostatics. PET-MAD's energies favour large dipoles more than r²SCAN's do, so it probably exaggerates differences between layers. The slab's free faces can set its gap. The melt's height is fixed by an assumed volume for each oxide, which the added thickness mostly repeats.", "note": "This is one small glass. Its step scatters from glass to glass by 0.6 to 1.2 V, depending on the layer, so only the mean of many is a prediction. A state's shares are as the DFT code divides it among the atoms, and another division would give other shares.", "zero_of_the_shifts": "The blank only adds HfO₂ to HfO₂, which should shift nothing, yet its vacuum step lies 0.26 ± 0.05 V from that of the stack with no layer, for an unknown cause. So the zero of these shifts is unsure by about that much, and those from the blank were mostly more negative than the measured ones.", "threshold_shift_of_all_cells_V": {"mean": -0.818, "standard_error": 0.082, "cells": 128, "mean_from_the_stack_with_no_layer": -0.553}, "r2SCAN": {"vacuum_step_hafnia_less_silica_eV": -1.589, "slab_gap_eV": 2.299, "highest_filled_state_shares": {"Si": 0.05, "O": 0.94, "Hf": 0.0, "Li": 0.02, "Mo": 0.0}, "lowest_empty_state_shares": {"Si": 0.0, "O": 0.4, "Hf": 0.08, "Li": 0.01, "Mo": 0.51}, "threshold_shift_V": 0.322, "largest_force_left_eV_per_angstrom": 0.091, "dopants": {"Li": {"effective_coordination_number": 2.94, "oxygen_bond_angstrom": 1.942, "share_of_its_oxygens_on_Si": 0.78, "share_of_its_oxygens_on_Hf": 0.33}, "Mo": {"effective_coordination_number": 3.81, "oxygen_bond_angstrom": 1.766, "share_of_its_oxygens_on_Si": 0.0, "share_of_its_oxygens_on_Hf": 0.62}}, "Si_O_Si_bridges": 42, "oxygens_on_one_Si": 12, "O_O_bonds": 0}, "structure_from_the_learned_potentials": {"cell_angstrom": [10.5, 10.5, 28.0], "elements": "Si O Si O O O O O O Si O O Si O O O Si O O O Si O O O Si O O O O O Si O Si Si Si Si Si Si O O O O O Si Si O O O Si O O Si O Si Si O O Si O Si O O O O Si O O O O O Si O O O O Hf O O O O Hf O O Hf O Hf Hf O O O O O Hf O Hf O Hf O Hf Hf Hf O Hf O Hf O Hf O Hf O O Hf O O Hf O Hf O O O O O O Hf Hf Hf Hf O O O O Hf O O O O O O O O O Hf O O O Li Li O O Mo Mo Li O Li O Li O O O O Li", "tags": "11010110011110111000000011111010111100011100100100101001100110111001000112222112122212121111211211121212221122211211221112111221122222221111221211111111111111111", "positions_angstrom": [[10.405, 2.582, 14.402], [6.026, 2.646, 12.537], [9.562, 9.841, 6.354], [10.333, 7.994, 11.57], [8.583, 8.67, 5.746], [0.7, 3.442, 13.246], [9.184, 1.951, 13.555], [3.155, 3.699, 7.909], [9.185, 4.072, 5.649], [3.482, 5.648, 11.383], [3.011, 0.847, 9.391], [1.936, 9.268, 12.13], [7.518, 7.873, 9.615], [2.905, 9.26, 7.642], [3.702, 9.011, 10.179], [6.176, 3.317, 9.974], [2.665, 9.795, 9.167], [1.441, 1.63, 7.345], [7.373, 2.01, 5.829], [2.531, 6.176, 7.359], [7.741, 3.559, 6.28], [5.068, 5.57, 7.639], [2.299, 7.861, 5.418], [6.284, 1.317, 8.1], [2.517, 1.941, 10.509], [1.463, 2.905, 9.668], [8.706, 6.806, 9.947], [4.906, 4.907, 11.732], [10.024, 0.091, 11.233], [8.574, 0.166, 7.371], [4.616, 10.053, 14.285], [7.752, 3.458, 7.936], [3.426, 8.731, 11.795], [7.116, 2.406, 9.039], [5.28, 3.358, 11.323], [8.408, 0.148, 10.849], [7.122, 0.737, 6.844], [2.515, 6.272, 5.741], [0.587, 4.054, 7.364], [0.424, 5.958, 14.115], [7.632, 0.084, 12.248], [3.467, 5.732, 9.73], [2.121, 0.061, 5.441], [1.067, 1.28, 5.776], [9.249, 6.756, 11.502], [4.037, 5.784, 5.264], [10.129, 0.573, 5.441], [1.176, 9.39, 9.649], [3.575, 5.255, 8.193], [0.416, 9.106, 6.866], [3.845, 2.75, 10.946], [7.108, 8.424, 6.445], [10.092, 5.359, 11.684], [5.492, 5.781, 6.078], [1.964, 9.177, 6.316], [8.058, 9.379, 9.965], [4.506, 9.335, 12.823], [1.657, 3.068, 8.081], [7.347, 8.009, 8.004], [0.714, 5.077, 12.855], [6.166, 7.474, 10.325], [6.373, 9.893, 6.285], [3.627, 7.15, 11.897], [2.178, 5.043, 12.054], [0.592, 9.331, 11.176], [0.985, 2.749, 5.067], [1.237, 5.369, 5.193], [8.137, 1.57, 10.026], [6.233, 7.219, 5.812], [6.572, 4.59, 5.752], [0.334, 4.105, 5.764], [1.793, 1.392, 11.772], [7.519, 1.744, 19.263], [2.285, 8.301, 21.113], [0.522, 3.368, 22.928], [4.034, 7.188, 21.4], [5.78, 5.781, 20.914], [5.316, 6.816, 16.97], [5.662, 1.66, 17.311], [7.538, 0.561, 22.865], [5.656, 5.828, 18.824], [4.03, 3.372, 22.926], [0.529, 0.559, 22.871], [4.028, 1.937, 21.401], [9.742, 6.632, 16.807], [0.534, 7.185, 21.406], [0.18, 3.084, 17.636], [7.526, 3.37, 22.924], [0.417, 4.469, 19.097], [5.144, 6.45, 14.144], [0.906, 1.378, 14.862], [4.022, 7.071, 19.241], [9.277, 4.52, 22.501], [9.187, 1.569, 17.292], [4.074, 3.114, 17.48], [2.273, 0.524, 20.916], [9.032, 0.287, 18.783], [0.887, 8.898, 15.176], [7.186, 1.529, 13.672], [2.276, 4.52, 22.501], [2.488, 0.443, 18.788], [5.778, 3.052, 21.106], [9.409, 5.9, 18.777], [4.027, 5.811, 22.867], [0.524, 1.934, 21.399], [4.04, 8.62, 22.928], [7.454, 2.777, 17.207], [0.549, 6.969, 19.321], [5.779, 4.521, 22.495], [7.534, 8.62, 22.926], [5.785, 8.304, 21.104], [5.816, 0.396, 18.839], [6.102, 4.244, 17.7], [9.277, 5.78, 20.92], [2.169, 5.515, 18.764], [2.037, 9.49, 17.469], [9.287, 9.773, 22.497], [9.288, 8.302, 21.113], [2.112, 3.818, 17.44], [8.854, 4.14, 17.885], [3.501, 0.744, 14.291], [0.539, 8.617, 22.933], [3.945, 9.17, 15.548], [3.638, 8.131, 17.391], [2.145, 0.038, 15.615], [7.53, 1.936, 21.395], [5.787, 9.77, 22.496], [7.376, 9.731, 18.611], [7.274, 2.577, 15.327], [5.782, 0.528, 20.914], [7.525, 5.813, 22.873], [7.534, 7.187, 21.4], [4.031, 0.561, 22.869], [2.275, 3.048, 21.116], [9.283, 0.527, 20.91], [2.27, 5.776, 20.918], [7.526, 6.631, 19.215], [4.0, 1.769, 19.291], [4.218, 9.69, 18.693], [8.623, 8.628, 15.099], [0.528, 5.809, 22.878], [2.286, 9.77, 22.501], [2.78, 1.399, 17.026], [9.276, 3.055, 21.108], [10.179, 3.519, 15.694], [6.298, 6.617, 12.006], [7.803, 8.737, 13.241], [7.288, 5.307, 15.35], [6.118, 0.017, 14.51], [9.97, 8.304, 16.09], [5.601, 5.575, 15.524], [2.412, 2.006, 13.355], [0.602, 1.444, 19.075], [9.551, 5.353, 15.228], [8.059, 7.037, 12.516], [0.019, 1.909, 11.854], [9.842, 9.351, 17.526], [2.384, 6.687, 17.188], [3.993, 4.531, 18.953], [4.487, 4.121, 15.687], [4.677, 7.545, 9.424]]}, "structure_after_r2SCAN": {"cell_angstrom": [10.5, 10.5, 28.0], "elements": "Si O Si O O O O O O Si O O Si O O O Si O O O Si O O O Si O O O O O Si O Si Si Si Si Si Si O O O O O Si Si O O O Si O O Si O Si Si O O Si O Si O O O O Si O O O O O Si O O O O Hf O O O O Hf O O Hf O Hf Hf O O O O O Hf O Hf O Hf O Hf Hf Hf O Hf O Hf O Hf O Hf O O Hf O O Hf O Hf O O O O O O Hf Hf Hf Hf O O O O Hf O O O O O O O O O Hf O O O Li Li O O Mo Mo Li O Li O Li O O O O Li", "tags": "11010110011110111000000011111010111100011100100100101001100110111001000112222112122212121111211211121212221122211211221112111221122222221111221211111111111111111", "positions_angstrom": [[10.35, 2.808, 14.374], [6.032, 2.71, 12.483], [9.562, 9.841, 6.354], [10.314, 8.068, 11.488], [8.583, 8.67, 5.746], [0.698, 3.578, 13.201], [9.169, 2.115, 13.526], [3.155, 3.699, 7.909], [9.185, 4.072, 5.649], [3.506, 5.73, 11.363], [3.045, 0.887, 9.393], [1.907, 9.3, 12.102], [7.481, 7.922, 9.619], [2.905, 9.26, 7.642], [3.675, 9.036, 10.168], [6.099, 3.346, 9.914], [2.665, 9.842, 9.15], [1.441, 1.63, 7.345], [7.373, 2.01, 5.829], [2.531, 6.176, 7.359], [7.741, 3.559, 6.28], [5.068, 5.57, 7.639], [2.299, 7.861, 5.418], [6.284, 1.317, 8.1], [2.504, 1.964, 10.511], [1.45, 2.916, 9.665], [8.652, 6.845, 9.954], [4.911, 4.966, 11.714], [9.993, 0.156, 11.215], [8.574, 0.166, 7.371], [4.555, 10.259, 14.234], [7.752, 3.458, 7.936], [3.406, 8.796, 11.788], [7.084, 2.429, 9.029], [5.253, 3.416, 11.29], [8.374, 0.2, 10.856], [7.122, 0.737, 6.844], [2.515, 6.272, 5.741], [0.587, 4.054, 7.364], [0.523, 6.13, 14.031], [7.632, 0.152, 12.276], [3.488, 5.794, 9.714], [2.121, 0.061, 5.441], [1.067, 1.28, 5.776], [9.237, 6.832, 11.486], [4.037, 5.784, 5.264], [10.129, 0.573, 5.441], [1.16, 9.5, 9.618], [3.575, 5.255, 8.193], [0.416, 9.106, 6.866], [3.803, 2.801, 10.99], [7.108, 8.424, 6.445], [10.087, 5.444, 11.653], [5.492, 5.781, 6.078], [1.964, 9.177, 6.316], [8.007, 9.433, 9.974], [4.448, 9.483, 12.804], [1.657, 3.068, 8.081], [7.347, 8.009, 8.004], [0.742, 5.203, 12.794], [6.129, 7.541, 10.338], [6.373, 9.893, 6.285], [3.657, 7.218, 11.924], [2.187, 5.117, 11.984], [0.574, 9.412, 11.141], [0.985, 2.749, 5.067], [1.237, 5.369, 5.193], [8.093, 1.616, 10.037], [6.233, 7.219, 5.812], [6.572, 4.59, 5.752], [0.334, 4.105, 5.764], [1.756, 1.416, 11.762], [7.469, 2.173, 19.22], [2.239, 8.716, 21.074], [0.476, 3.782, 22.889], [3.988, 7.602, 21.36], [5.734, 6.195, 20.875], [5.306, 7.183, 16.916], [5.619, 2.078, 17.258], [7.492, 0.975, 22.826], [5.62, 6.22, 18.792], [3.984, 3.786, 22.887], [0.483, 0.973, 22.832], [3.982, 2.351, 21.362], [9.738, 7.001, 16.756], [0.488, 7.599, 21.367], [0.143, 3.467, 17.587], [7.48, 3.785, 22.885], [0.37, 4.861, 19.057], [5.382, 6.736, 14.057], [0.855, 1.643, 14.9], [3.999, 7.479, 19.212], [9.231, 4.935, 22.462], [9.13, 1.961, 17.25], [4.034, 3.513, 17.458], [2.227, 0.939, 20.877], [8.978, 0.711, 18.747], [0.844, 9.234, 15.174], [7.18, 1.654, 13.653], [2.23, 4.934, 22.462], [2.454, 0.835, 18.746], [5.732, 3.466, 21.067], [9.363, 6.286, 18.733], [3.981, 6.226, 22.828], [0.478, 2.348, 21.36], [3.995, 9.034, 22.889], [7.42, 3.195, 17.089], [0.494, 7.369, 19.282], [5.733, 4.936, 22.456], [7.488, 9.035, 22.887], [5.739, 8.719, 21.065], [5.777, 0.829, 18.791], [6.055, 4.615, 17.719], [9.231, 6.195, 20.881], [2.116, 5.9, 18.728], [2.0, 9.853, 17.473], [9.241, 10.187, 22.458], [9.242, 8.716, 21.074], [2.069, 4.204, 17.398], [8.831, 4.537, 17.82], [3.463, 0.974, 14.221], [0.493, 9.032, 22.894], [3.88, 9.425, 15.517], [3.606, 8.499, 17.381], [2.133, 0.357, 15.607], [7.484, 2.351, 21.356], [5.741, 10.184, 22.457], [7.327, 10.167, 18.547], [7.228, 2.808, 15.238], [5.736, 0.942, 20.875], [7.479, 6.227, 22.834], [7.488, 7.602, 21.361], [3.985, 0.975, 22.83], [2.229, 3.463, 21.077], [9.237, 0.942, 20.87], [2.225, 6.19, 20.879], [7.485, 7.027, 19.179], [3.956, 2.185, 19.256], [4.194, 10.107, 18.643], [8.58, 8.986, 15.086], [0.482, 6.224, 22.839], [2.24, 10.184, 22.462], [2.759, 1.766, 16.985], [9.23, 3.469, 21.069], [10.105, 3.807, 15.618], [6.287, 6.733, 12.054], [7.8, 8.845, 13.238], [7.335, 5.515, 15.5], [6.057, 0.198, 14.5], [9.924, 8.694, 16.099], [5.658, 5.913, 15.518], [2.363, 2.227, 13.278], [0.56, 1.867, 19.036], [9.621, 5.68, 15.157], [8.078, 7.127, 12.536], [-0.01, 1.984, 11.831], [9.8, 9.753, 17.525], [2.344, 7.074, 17.167], [3.941, 4.942, 18.919], [4.492, 4.513, 15.657], [4.662, 7.58, 9.4]]}, "run_times": ["melt and quench of 2 cells with the learned potential PET-MAD, 64 runs (161 atoms): 2,026 to 5,312 s each on 4 vCPUs (AMD EPYC, Intel Xeon).", "r²SCAN relaxation, 128 runs (161 atoms): 101 to 1,311 s each on 16 vCPUs (AMD EPYC, Intel Xeon).", "HSE06 single point, 4 runs (161 atoms): 416 to 1,036 s each on 16 vCPUs (AMD EPYC, Intel Xeon)."]}